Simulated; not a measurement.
{"formula": "SrNiF4", "space_group": "Cmc2_1", "property": "refractive index and optical absorption", "method": {"name": "r²SCAN+U by independent particles, moved to HSE06's gap, without excitons, local fields, phonons or spin–orbit coupling", "program": "dft", "known_error": "We have no test on magnets, and in our tests on 54 other crystals with direct gaps over 1.2 eV, it missed the refractive index measured below the gap by 3% on average."}, "notes": ["In a magnet one shift for all transitions is crude, and those within an ion's own shell, which colour many such crystals, are missing.", "The onsets share the error of HSE06's gap. In our tests on 44 magnetic insulators of 3d metals, HSE06 missed the measured gap, mostly an edge of absorption, by 0.7 eV on average, and was usually too wide.", "The remaining notes are on the crystal's structure and ground state.", "In our tests on five chlorides and bromides, the gap in r²SCAN with a U was up to 1.5 eV too narrow. We have tested no fluoride, whose gap may be several eV too narrow.", "r²SCAN+U can choose the wrong magnetic order, or give one to a crystal that really has none."], "values": {"refractive_index_at_long_wavelengths": 1.51, "electronic_permittivity": 2.28, "refractive_index_at_589_nm": 1.52, "refractive_index_at_589_nm_by_polarisation": {"along a": 1.53, "along b": 1.51, "along c": 1.52}, "birefringence_at_long_wavelengths": 0.026, "birefringence_at_589_nm": 0.028, "abbe_number": 79, "onset_of_direct_absorption_at_1_per_μm_eV": 6.47, "onset_above_band_gap_eV": 0.06, "onset_of_direct_absorption_at_10_per_μm_eV": 6.99, "direct_absorption_at_589_nm_per_μm": 0, "efficiency_of_an_ideal_solar_cell_0.5_μm_thick_by_direct_absorption_percent": 0.0}, "structure": {"cell": {"a": 4, "b": 14.393, "c": 5.588}, "sites": [["Sr", "4a", 0, 0.1558, 0], ["Ni", "4a", 0, 0.4129, 0.0545], ["F", "4a", 0, 0.0863, 0.5695], ["F", "4a", 0, 0.2962, 0.2499], ["F", "4a", 0, 0.3364, 0.7624], ["F", "4a", 0, 0.4656, 0.3906]], "relaxed_in": "r²SCAN+U (U = 2.4 eV on Ni)", "starting_structure": "a calculated one from the Materials Project"}, "ground_state": {"method": "r²SCAN+U", "program": "dft", "energy_above_hull_meV_per_atom": 14, "magnetic_order": "antiferromagnetic"}, "notes_on_the_results": {"notes": ["Every transition is moved up by 1.18 eV, which makes the least direct gap 6.42 eV, as in HSE06. That is also its band gap.", "The transition across r²SCAN+U's least direct gap is forbidden or nearly so: its Kane energy 2|p|²/m is under 0.01 eV. The first transition at that point whose mean Kane energy is 1 eV or more lies 2.21 eV higher.", "Some polarisation reaches 1 per μm at 6.44 eV, and at 6.58 eV all of them do, a spread of 0.13 eV. By axis, it is first reached at 6.53 eV along a, 6.58 eV along b and 6.44 eV along c.", "Up to 13 eV, the mean ε₂, smoothed, has a peak of 0.96 at 7.2 eV."]}, "run_times": {"this_property": ["HSE06 single point with band energies (24 atoms, 18 k-points, bands at 7 k-points, spin-polarised): 75 s on 16 vCPUs (AMD EPYC).", "r²SCAN+U single point with independent-particle optics, 2 runs (24 atoms, 120 k-points, spin-polarised): 67 s (1 k-point for the optics, 85 empty bands) and 25 min (110 empty bands) on 16 vCPUs (AMD EPYC).", "Together these used 7.4 vCPU-hours."]}}